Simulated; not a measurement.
{"formula": "NbS3", "space_group": "P-1", "property": "large polarons", "method": {"name": "r²SCAN+rVV10, by Fröhlich's model and Feynman's solution of it, from the band masses, the Born charges and the vibrations at Γ, with the response to a field in r²SCAN", "program": "dft", "known_error": "In our tests on six simple semiconductors and halides, the electrons' coupling lay within 20% of the value that follows from measurements in five (listed by Devreese, arXiv:cond-mat/0004497) and was half of it in CuCl (whose measured phonon we took from memory), and holes, edges of d or f bands and compounds of Pb, Bi or Po weren't tested."}, "notes": ["Masses are in electron masses, at the polar phonons' energy from each band edge, and α is the Fröhlich coupling. The model leaves out short-range forces, which can trap a carrier whatever its α.", "Here k is in the reciprocal vectors of the cell that is given."], "caution": "Some of these results are doubtful; see the notes after them.", "values": {"electron_frohlich_coupling": 0.13, "electron_polaron_binding_meV": 4.9, "electron_polaron_mass_m_e": 0.57, "hole_frohlich_coupling": 0.271, "hole_polaron_binding_meV": 9.9, "hole_polaron_mass_m_e": 1.8, "mean_longitudinal_polar_phonon_meV": 37}, "structure": {"cell": {"a": 4.995, "b": 6.754, "c": 9.184, "alpha": 90.07, "beta": 97.19, "gamma": 90.02}, "sites": [["Nb", "2i", 0.2137, 0.0973, 0.3447], ["Nb", "2i", 0.2167, 0.6492, 0.3537], ["S", "2i", 0.0244, 0.6229, 0.8126], ["S", "2i", 0.0352, 0.133, 0.837], ["S", "2i", 0.26, 0.3661, 0.544], ["S", "2i", 0.2651, 0.8856, 0.5633], ["S", "2i", 0.3662, 0.8678, 0.1564], ["S", "2i", 0.3779, 0.3764, 0.1857]], "relaxed_in": "r²SCAN+rVV10", "starting_structure": "a calculated one from the Materials Project"}, "ground_state": {"method": "r²SCAN+rVV10", "program": "dft", "energy_above_hull_meV_per_atom": 21, "magnetic_order": "none"}, "notes_on_the_results": {"notes": ["ε∞ is 9.47 and ε₀ is 10.4, and 1/ε∞ − 1/ε₀, as a mean over directions, is 0.00901. The longitudinal polar modes that screen most lie between 30 and 43 meV.", "Electrons, at a point near k = (0.46, 0, 0.15): the conductivity mass is 0.56, and α uses ⟨√m⟩² = 0.65. Summed over the polar modes, α is 0.13, and with a mean phonon of 38 meV the length √(ħ/2mω) is 12.5 Å. The polaron is bound by 4.9 meV, and its mass is 0.57. With the band's anisotropy, the coupling adds to the polaron's mass, to first order, as α = 0.19 would in a round band. By direction and band, the masses run from about 0.25 to 2.7 or more, so one mass stands for them only roughly.", "Holes, at a point near k = (−0.08, 0.29, 0.48): the conductivity mass is 1.7, and α uses ⟨√m⟩² = 1.9. Summed over the polar modes, α is 0.27, and with a mean phonon of 36 meV the length √(ħ/2mω) is 7.4 Å. The polaron is bound by 9.9 meV, and its mass is 1.8. With the band's anisotropy, the coupling adds to the polaron's mass, to first order, as α = 0.35 would in a round band. By direction and band, the masses run from about 0.77 to 15 or more, so one mass stands for them only roughly. Many carriers would lie further from the edge than the band was followed, so the conductivity mass and the polaron's mass are rough.", "Each band within 0.12 eV of an edge is calculated out to 0.4 Å⁻¹ from it, and interpolated smoothly between the calculated directions. The conductivity mass is from the carriers' mean squared speed in those bands, by Boltzmann's weights. Their kT is set to two fifths of the phonons' energy, so that a parabolic band's current would be carried at that energy.", "For the coupling and the range of masses, a band is taken as a parabola in each direction, which understates α and the polaron's mass where it flattens further out. Where it doesn't reach the phonons' energy, the parabola is fitted where it comes nearest to that, and is rough. In the coupling, a split-off band counts by its Boltzmann factor at 300 K, or is left out if it's over 0.04 eV away and flat in some direction. A polaron's mass is the conductivity mass times the factor that Feynman's whole solution gives for the ellipsoid that best fits its band.", "With so narrow a calculated gap, ε∞ and a light band's mass can be far off, and the polarons' values with them.", "The remaining notes are on the crystal's structure and ground state.", "The crystal lies 21 meV per atom above another structure of this formula, one from the Materials Project in space group P2_1/m.", "In r²SCAN+rVV10, a gap as narrow as this crystal's is often half the real one, or less."]}, "run_times": {"this_property": ["r²SCAN+rVV10 finite-difference Γ-point phonons with their ground state (16 atoms, 128 k-points): 37 min on 16 vCPUs (AMD EPYC).", "r²SCAN DFPT permittivity and Born charges with their ground state (16 atoms, 128 k-points, 864-point k-mesh for the field's response in a reduced basis): 6.0 min on 16 vCPUs (AMD EPYC).", "r²SCAN+rVV10 single point with band energies, 7 runs (16 atoms, 84 k-points): from 7 s (bands at 15 k-points) to 53 s (bands at 393 k-points) on 16 vCPUs, summing to 2.7 min.", "r²SCAN+rVV10 single point with band energies, 3 runs (16 atoms, 84 k-points, bands at 15 k-points): 31 s to 3.6 min each on 4 vCPUs (Intel Xeon), summing to 5.3 min.", "Together these used 13 vCPU-hours."]}}